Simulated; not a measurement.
{"formula": "In2TeSe2", "space_group": "I4_1md", "property": "point defect", "of": {"defect": "Se on Te's site"}, "method": {"name": "DD-RSH-CAM supercell at one k-point, with the atoms held where r²SCAN+rVV10 left them after a search in PBEsol, and corrected for its size", "program": "VASP 6.6.1, with our DFT code for the band gap and the permittivities, and pydefect 0.10.1 for the correction", "known_error": "This sort of defect wasn't checked systematically, but donors' levels deeper than 0.1 eV were 0.4 eV from measured ones on average, and anion vacancies' 0.2 eV."}, "notes": ["Charges from +2 to −2 were calculated, in a supercell of 50 atoms whose images lie 11.4 Å apart. There, at one mean-value k-point, away from Γ, VASP relaxed 16 defect structures with PBEsol, and then, with r²SCAN+rVV10, the best at each charge that the defect held. A relaxation stops, often at its first step in the second functional, once it is predicted to gain under 4 meV more in the first or 8 meV in the second, and that gain is counted. One that runs out of steps may have up to 50 meV left. The size correction (after Kumagai and Oba) uses a static permittivity of 7.5 to 9.4 by axis.", "VASP then ran DD-RSH-CAM on four of the defect's structures and on the perfect cell, with the atoms held. Those are the states that were stable in r²SCAN or might become so, and the hybrid hasn't tested any other charge. The valence-band top is the perfect cell's highest level, moved by r²SCAN's step from its k-point to the true top, and the gap of 2.7 eV is DD-RSH-CAM's by our DFT code. These values leave out spin–orbit coupling, which narrows the ground state's gap by 0.16 eV. DD-RSH-CAM's share of exact exchange falls from 100% at short range to 17% at long range, which is the inverse of the crystal's electronic permittivity, and is half way between at 0.4 Å.", "An electron that might trap itself beside it wasn't sought. Only the nearest neighbours are listed, so longer bonds may be left out.", "The remaining notes are on the crystal's structure and ground state.", "The gap in r²SCAN+rVV10 is typically 20 to 30% too narrow, by our tests.", "With spin–orbit coupling a gap in r²SCAN+rVV10 is usually too narrow, so it needn't be nearer the real one than the gap without."], "caution": "Some of these results are doubtful; see the notes after them.", "structure": {"cell": {"a": 7.698, "c": 11.441}, "sites": [["In", "8b", 0, 0.2301, 0], ["Te", "4a", 0, 0, 0.5944], ["Se", "8b", 0, 0.2458, 0.2265]], "relaxed_in": "r²SCAN+rVV10", "starting_structure": "a calculated one, made by putting other elements into a structure from the Materials Project or the Crystallography Open Database and relaxing it with the learned potential PET-OMat"}, "values": {"host_band_gap_eV": 2.7, "stable_charges": [0, -2], "transition_levels": [{"charges": "0/-2", "above_valence_band_eV": 2.61, "below_conduction_band_eV": 0.09}]}, "ground_state": {"method": "r²SCAN+rVV10", "program": "our DFT code", "energy_above_hull_meV_per_atom": 9, "magnetic_order": "none"}, "notes_on_the_results": {"notes": ["As the Fermi level rises through the gap, the defect's charge goes from 0 to −2. (0/−2) lies 2.61 eV above the valence-band top and 0.09 eV below the conduction-band bottom. It takes more than one electron at once (negative U), and there the charge −1 lies 0.42 eV higher. No positive state was found to be stable in the gap.", "Counting from the valence-band top, the study from r²SCAN+rVV10's energies, in HSE06's gap of 2.2 eV, has (+1/0) at 0.06 eV. That puts (+1/0) 2.14 eV below HSE06's conduction-band bottom. That study's energy at a charge of +1 isn't plain r²SCAN's, whose self-interaction tends to spread a carrier. The trapped hole's energy is taken from its orbital, as calculated in the same structure without that carrier.", "At a charge of 0, it has 2 In at 2.56 Å, where Te had 2 In at 2.74 Å. At a charge of −2, it has 2 In at 2.58 Å, where Te had 2 In at 2.74 Å, and lies 1.0 Å off the site, and one Te atom has moved 1.3 Å towards the defect's site.", "In DD-RSH-CAM some of the charge is in a band at a charge of +1, so that state is left out.", "At a charge of −2 at least one starting structure didn't settle, or rearranged the whole cell, and is left out. That near the conduction-band bottom, and at so high a charge, (0/−2) may not lie in the gap at all, given the error of the correction for the cell's size.", "These further numbers aren't settled. A state at a charge of +1 isn't counted, since some of the charge is in a band. If it is counted, then by DD-RSH-CAM's own states, at +1, 0, −1 and −2, (+1/0) lies 0.16 eV above the valence-band top. The energy of so spread a hole depends on the cell. At its one k-point, the perfect crystal's highest filled level lies 0.09 eV below the valence-band top, and the hole gains up to 0.25 eV by exchange with itself."]}, "run_times": {"this_property": ["Our DFT code, r²SCAN DFPT permittivity and Born charges with their ground state (10 atoms, 75 k-points, further k-points of its own for the field's response): 31 s on 16 vCPUs (AMD EPYC).", "Our DFT code, RPA@r²SCAN dielectric matrix at one q-point with its ground state (10 atoms, 1 k-point, 1,414 empty bands, 150 eV screening cutoff): 32 s on 16 vCPUs (Intel Xeon).", "Our DFT code, DD-RSH-CAM single point (10 atoms, 3×3×3 k-mesh): 65 s on 16 vCPUs (Intel Xeon).", "Our DFT code, DD-RSH-CAM's screened stand-in single point with band energies (10 atoms, 3×3×3 k-mesh, bands at 1 k-point): 80 s on 16 vCPUs (Intel Xeon).", "Our DFT code, r²SCAN single point, 2 runs (10 atoms): 5 s (3×3×3 k-mesh) and 22 s (5×5×5 k-mesh) on 4 vCPUs.", "Our DFT code, r²SCAN single point with band energies (10 atoms, 3×3×3 k-mesh, bands at 42 k-points): 10 s on 16 vCPUs (Intel Xeon).", "Our DFT code, r²SCAN single point with band energies, 2 runs (10 atoms): 6 s (3×3×3 k-mesh, bands at 3 k-points) and 13 s (75 k-points, bands at 4 k-points) on 4 vCPUs.", "Our DFT code, HSE06 single point with band energies (10 atoms, 3×3×3 k-mesh, bands at 1 k-point): 40 s on 16 vCPUs (Intel Xeon).", "Our DFT code, r²SCAN DFPT Γ-point phonons, permittivity and Born charges with their ground state (10 atoms, 75 k-points, further k-points of its own for the field's response): 46 s on 16 vCPUs (AMD EPYC).", "pydefect, finite-size charge corrections, 21 runs: 2 to 5 s each on 4 vCPUs, summing to 55 s.", "Its runs, timed or not, include those on the perfect crystal, and the semilocal search for the defect's structures."]}}